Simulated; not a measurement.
{"formula": "Cs2Te2", "space_group": "Pbam", "property": "point defect", "of": {"defect": "I on Te's site"}, "method": {"name": "HSE06 supercell at one k-point, with the atoms held where r²SCAN+rVV10 left them after a search in PBEsol, and corrected for its size", "program": "VASP 6.6.1, with our DFT code for the band gap and the permittivities, and pydefect 0.10.1 for the correction", "known_error": "Twenty donors' levels were 0.13 eV from measured ones on average, but the eight deeper than 0.1 eV were 0.3 off and the worst 1.2."}, "notes": ["Charges from +1 to −1 were calculated, in a supercell of 48 atoms whose images lie 12.1 Å apart. There, at one mean-value k-point, away from Γ, VASP relaxed eleven defect structures with PBEsol, and then, with r²SCAN+rVV10, the best at each charge that the defect held. A relaxation stops, often at its first step in the second functional, once it is predicted to gain under 4 meV more in the first or 8 meV in the second, and that gain is counted. One that runs out of steps may have up to 50 meV left. The size correction (after Kumagai and Oba) uses a static permittivity of 6.8 to 9.4 by axis.", "Only the nearest neighbours are listed, so longer bonds may be left out.", "The remaining notes are on the crystal's structure and ground state.", "The gap in r²SCAN+rVV10 is typically 20 to 30% too narrow, by our tests."], "caution": "Some of these results are doubtful; see the notes after them.", "values": {"host_band_gap_eV": 1.83, "stable_charges": [1, 0, -1], "transition_levels": [{"charges": "+1/0", "above_valence_band_eV": 0.76, "below_conduction_band_eV": 1.07}, {"charges": "0/-1", "above_valence_band_eV": 0.88, "below_conduction_band_eV": 0.95}]}, "structure": {"cell": {"a": 6.075, "b": 11.538, "c": 4.993}, "sites": [["Cs", "4g", 0.1645, 0.1379, 0], ["Te", "4h", 0.1374, 0.4024, 0.5]], "relaxed_in": "r²SCAN+rVV10", "starting_structure": "a calculated one from the Materials Project"}, "ground_state": {"method": "r²SCAN+rVV10", "program": "our DFT code", "energy_above_hull_meV_per_atom": 0, "magnetic_order": "none"}, "notes_on_the_results": {"notes": ["VASP then ran HSE06 on three of the defect's structures and on the perfect cell, with the atoms held. Those are the states that were stable in r²SCAN or might become so, and the hybrid hasn't tested any other charge. The valence-band top is the perfect cell's highest level, moved by r²SCAN's step from its k-point to the true top, and the gap of 1.8 eV is HSE06's by our DFT code. These values leave out spin–orbit coupling, which narrows the ground state's gap by 0.06 eV.", "As the Fermi level rises through the gap, the defect's charge goes from +1 to 0, then −1. (+1/0) lies 0.76 eV above the valence-band top and 1.07 eV below the conduction-band bottom. (0/−1) lies 0.88 eV above the valence-band top and 0.95 eV below the conduction-band bottom.", "Counting from the valence-band top, the study from r²SCAN+rVV10's energies, in the same gap, has (+1/0) at 0.58 eV; (0/−1) at 0.90 eV.", "At a charge of +1, it has 8 Cs at 3.84 to 4.00 Å and 2 Te at 4.07 to 4.59 Å, where Te had 2 Te at 2.80 to 4.65 Å and 8 Cs at 3.83 to 4.09 Å, and one Te atom has moved 1.1 Å away from the defect's site. At a charge of 0, with one unpaired electron and 91% of the atoms' spin on two Te, it has 8 Cs at 3.79 to 3.91 Å and 3 Te at 3.97 to 4.56 Å, where Te had 3 Te at 2.80 to 4.65 Å and 8 Cs at 3.83 to 4.09 Å, and lies 0.4 Å off the site, and one Te atom has moved 0.8 Å away from the defect's site. At a charge of −1, it has 8 Cs at 3.68 to 3.91 Å and 2 Te at 3.96 to 4.12 Å, where Te had 1 Te at 2.80 Å and 4 Cs at 3.83 to 3.88 Å, and lies 0.6 Å off the site.", "The charge 0 is stable by only 0.06 eV, which is within this method's error, so it may not be stable at all.", "The remaining notes are on the crystal's structure and ground state.", "Only estimates put some other structures of this formula higher, so one may still be lower. They rest on stored DFT results in our DFT code's r²SCAN and VASP's r²SCAN, shifted by a fit to the scale of our DFT code's r²SCAN+rVV10. Only the shift depends on structures that a learned potential relaxed."]}, "run_times": {"this_property": ["Our DFT code, r²SCAN single point, 2 runs (8 atoms): 5 s (24 k-points) and 7 s (120 k-points) on 4 vCPUs (AMD EPYC 9R45).", "Our DFT code, r²SCAN single point with band energies, 4 runs (8 atoms): from 5 s (24 k-points, bands at 17 k-points) to 22 s (24 k-points, bands at 71 k-points) on 4 vCPUs, summing to 65 s.", "Our DFT code, HSE06 single point with band energies (8 atoms, 64 k-points, bands at 3 k-points): 1.8 min on 32 vCPUs (AMD EPYC).", "Our DFT code, r²SCAN DFPT Γ-point phonons, permittivity and Born charges with their ground state (8 atoms, 64 k-points, further k-points of its own for the field's response): 3.8 min on 4 vCPUs (Intel Xeon 6975P-C).", "pydefect, finite-size charge corrections, 12 runs: 1 to 3 s each on 4 vCPUs, summing to 24 s.", "Its runs, timed or not, include those on the perfect crystal, and the semilocal search for the defect's structures."]}}